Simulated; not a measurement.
{"formula": "SnS", "space_group": "Pnma", "property": "sound speeds, the Debye temperature, and rough estimates of the thermal conductivity", "method": {"name": "Christoffel's equation for sound, starting from the crystal as relaxed in MS2", "program": "VASP 6.6.1", "in_general": "The elastic constants, from strained cells in the ground state's own method, give the speeds and the Debye temperature. Cahill's model gives the conductivity of a glass, and Slack's formula a rough one for the crystal, with no scattering calculated and the anharmonicity guessed from Poisson's ratio. In our test on 51 measured crystals, with r²SCAN's elastic constants, Slack's was typically off by a factor of 2.6, either way. The ground state's own program gives the stresses. Our own scripts fit the elastic constants to them, and apply the published formulas."}, "structure": {"cell": {"a": 11.299, "b": 4.041, "c": 4.303}, "sites": [["Sn", "4c", 0.1187, 0.25, 0.1103], ["S", "4c", 0.3515, 0.25, 0.0234]], "relaxed_in": "MS2", "starting_structure": "a measured one from the Crystallography Open Database"}, "values": {"longitudinal_sound_speed_of_a_polycrystal_in_km/s": null, "shear_sound_speed_of_a_polycrystal_in_km/s": null, "Debye_mean_of_the_sound_speeds_in_km/s": null, "highest_sound_speed_in_any_direction_in_km/s": null, "lowest_sound_speed_in_any_direction_in_km/s": null, "acoustic_impedance_of_a_polycrystal_in_MRayl": null, "Debye_temperature_from_the_elastic_constants_in_K": null, "least_lattice_thermal_conductivity_at_300_K_by_Cahill's_model_in_W/(m_K)": null, "lattice_thermal_conductivity_at_300_K_by_Slack's_formula_in_W/(m_K)": null}, "notes_on_the_results": {"notes": ["Sound, from the elastic constants by VASP's MS2: not settled. Two cells with opposite strains lie on average 0.04 meV per atom lower than they would if their stress were linear in the strain, so the stresses give no reliable elastic constants. That happens where the atoms are about to shift off their places, and any strain of that kind tips them."]}, "run_times": {"this_calculation": ["The learned potential PET-OMat, finite-difference Hessian to precondition DFT's relaxation, 7 runs (8 atoms): 8 to 11 s each on 4 vCPUs (Intel Xeon), summing to 64 s.", "VASP, MS2 relaxation in a fixed cell for the elastic constants, 7 runs (8 atoms, 100 k-points): from 2.9 min (3 steps) to 8.2 min (5 steps) on 16 vCPUs, summing to 38 min.", "Together these used 10 vCPU-hours."]}}